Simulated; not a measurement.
{"formula": "BaTiOF4", "space_group": "Pbcm", "property": "electric field gradients and quadrupole couplings", "method": {"name": "r²SCAN", "program": "dft", "known_error": "In our tests on 74 crystals, 83 quadrupole couplings of various elements lay typically 10% from the measured ones, and within 25% four times in five, though small ones can be far off."}, "notes": ["The gradients are for atoms at rest. Vzz is the tensor's principal value of largest size. A coupling is the size of eQVzz/h, for the isotope's tabulated quadrupole moment Q (Stone, IAEA, INDC(NDS)-0833, 2021). A site's number counts its element's sites in the structure's order.", "The remaining notes are on the crystal's structure and ground state.", "In a wide-gap oxide of Ti, V, Nb, Ta, Mo or W, the gap in r²SCAN is typically 0 to 15% below the measured edge of absorption, by our tests."], "structure": {"cell": {"a": 5.152, "b": 13.741, "c": 5.532}, "sites": [["Ba", "4d", 0.2415, 0.0932, 0.25], ["Ti", "4d", 0.186, 0.8232, 0.25], ["O", "4c", 0.9533, 0.25, 0], ["F", "4d", 0.1023, 0.4134, 0.25], ["F", "4d", 0.4905, 0.2647, 0.25], ["F", "8e", 0.3188, 0.5816, 0.5126]], "relaxed_in": "r²SCAN", "starting_structure": "a measured one from the Crystallography Open Database"}, "values": {"sites": {"Ba": {"Vzz_1e21_V_per_m2": -3.27, "asymmetry": 0.58, "isotope": "137Ba", "quadrupole_coupling_size_MHz": 18.7, "highest_NQR_line_MHz": 9.84}, "Ti": {"Vzz_1e21_V_per_m2": 1.34, "asymmetry": 0.79, "Vzz_axis": "towards a neighbouring F", "isotope": "49Ti", "quadrupole_coupling_size_MHz": 7.99, "highest_NQR_line_MHz": 1.6}, "O": {"Vzz_1e21_V_per_m2": 1.3, "asymmetry": 0.08, "isotope": "17O", "quadrupole_coupling_size_MHz": 0.805, "highest_NQR_line_MHz": 0.241}, "F1": {"Vzz_1e21_V_per_m2": 3.91, "asymmetry": 0.63}, "F2": {"Vzz_1e21_V_per_m2": 5.24, "asymmetry": 0.13}, "F3": {"Vzz_1e21_V_per_m2": 4.08, "asymmetry": 0.22}}}, "ground_state": {"method": "r²SCAN", "program": "dft", "energy_above_hull_meV_per_atom": 0, "magnetic_order": "none"}, "run_times": {"this_property": ["r²SCAN single point with electric field gradients (28 atoms, 100 k-points): 10 s on 16 vCPUs (AMD EPYC)."]}}